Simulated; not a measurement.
{"formula": "CaMn2(P2O7)2", "space_group": "P1", "property": "magnetic ordering temperature, exchange couplings and magnons", "method": {"name": "r²SCAN+U (U = 1.7 eV on Mn) fit to collinear orders' energies, with a classical Monte Carlo", "program": "The DFT code and UppASD 6.0.2", "known_error": "On oxides and fluorides with a U it was mostly too low, and came within a quarter of the measured ordering temperature for 7 of 9 in our first test but only 1 of 11 in a second, where it gave 0.1 to 2 times the measured one, and it was far too high for a ferromagnetic iodide."}, "notes": ["These values belong to the calculated collinear order, which may well not be the real one, and another order would have others.", "The couplings are from the energies of collinear orders, with the relaxed crystal held. 17 runs were made, in cells of up to 42 atoms. The k-meshes have 16 to 36 points.", "The model leaves out anisotropy, which can hold a collinear order against a small gain.", "The Curie–Weiss temperature is much rougher than an ordering temperature, and can have the wrong sign where couplings compete.", "A coupling's neighbours are the number of such pairs that an atom of its first site has, on average.", "With the same couplings, quantum spins S would have mean-field and Curie–Weiss temperatures (S + 1)/S times as large as these classical ones.", "With a U the couplings and magnons may still be too strong. Classical spins order too low, which can hide that in the temperature.", "An element's sites are numbered as they come in the structure.", "The remaining notes are on the crystal's structure and ground state.", "In our tests on oxides, the gap in r²SCAN with a U missed measured ones by 0.5 eV on average, and was about as often too wide as too narrow.", "r²SCAN+U can choose the wrong magnetic order, or give one to a crystal that really has none."], "caution": "Some of these results are doubtful; see the notes after them.", "structure": {"cell": {"a": 5.223, "b": 6.018, "c": 10.263, "alpha": 74.87, "beta": 86.92, "gamma": 74.64}, "sites": [["Ca", "1a", -0.0006, 0.0036, -0.0009], ["Mn", "1a", 0.0772, 0.9471, 0.6351], ["Mn", "1a", 0.0941, 0.5938, 0.2806], ["P", "1a", 0.2138, 0.4431, 0.5893], ["P", "1a", 0.5203, 0.045, 0.7798], ["P", "1a", 0.6461, 0.5006, 0.1226], ["P", "1a", 0.9319, 0.118, 0.3301], ["O", "1a", 0.0187, 0.9385, 0.2433], ["O", "1a", 0.0345, 0.2784, 0.5969], ["O", "1a", 0.0948, 0.6236, 0.6692], ["O", "1a", 0.1367, 0.2626, 0.3172], ["O", "1a", 0.274, 0.5605, 0.4439], ["O", "1a", 0.3688, 0.0969, 0.9009], ["O", "1a", 0.354, 0.6325, 0.114], ["O", "1a", 0.4173, 0.8784, 0.7177], ["O", "1a", 0.4884, 0.2885, 0.6595], ["O", "1a", 0.6639, 0.3003, 0.2669], ["O", "1a", 0.7583, 0.373, 0.018], ["O", "1a", 0.8205, 0.9628, 0.8032], ["O", "1a", 0.8151, 0.6647, 0.1477], ["O", "1a", 0.8724, -0.0009, 0.4724]], "relaxed_in": "r²SCAN+U (U = 1.7 eV on Mn)", "starting_structure": "a calculated one from the Alexandria database"}, "values": {"curie_temperature_K": null, "mean_field_temperature_K": null, "curie_weiss_temperature_K": 13, "model_keeps_the_order": false, "magnon_bandwidth_meV": null, "mean_spins_with_what_they_induce_μB": {"Mn1": 4.0, "Mn2": 4.0}, "chief_couplings": [{"pair": "Mn1–Mn2", "distance_Å": 4.6, "neighbours": 1, "J_meV": -0.03}, {"pair": "Mn1–Mn2", "distance_Å": 4.65, "neighbours": 1, "J_meV": 0.3}, {"pair": "Mn1–Mn2", "distance_Å": 6.23, "neighbours": 1, "J_meV": -0.04}, {"pair": "Mn1–Mn1", "distance_Å": 5.22, "neighbours": 2, "J_meV": -0.19}, {"pair": "Mn1–Mn1", "distance_Å": 6.02, "neighbours": 2, "J_meV": 1.48}, {"pair": "Mn2–Mn2", "distance_Å": 5.22, "neighbours": 2, "J_meV": 1.02}, {"pair": "Mn2–Mn2", "distance_Å": 6.02, "neighbours": 2, "J_meV": 0.94}]}, "ground_state": {"method": "r²SCAN+U", "program": "dft", "energy_above_hull_meV_per_atom": 42, "magnetic_order": "ferromagnetic", "kind_of_order_is_decided_in_this_method": false}, "notes_on_the_results": {"notes": ["They are fitted to E = −Σ J e·e over pairs of unit vectors, so a positive J favours parallel spins. There are 8 couplings, out to 6.4 Å, which take in those of longer bonds. Of the couplings, 1 is too small to tell from none, and taken as none. The fit misses the energies by 0.02 meV per spin, where those energies span 3.5 meV per spin.", "All of one atom's couplings add up to: Mn1 +2.82, Mn2 +4.16 meV.", "Cooled in UppASD, the model ends in a spiral or canted state, 0.10 meV per spin below this order. That gain is 5.4% of the cooled state's energy. In that state the Mn1–Mn2 pairs at 4.65 Å that are parallel in this order have a mean cosine of +0.36, and the Mn1–Mn1 pairs at 5.22 Å that are parallel in this order have a mean cosine of −0.83.", "In a classical Monte Carlo (UppASD) the cooled state orders at 6.5 K, against 15 K in mean field. Since that state isn't the collinear order that was calculated, neither of its temperatures is given as a value. In one direction its order has next to no stiffness, since its layers or chains are hardly coupled or since couplings cancel, and a lone layer or chain of such spins never quite orders. So the Monte Carlo's figure is only an estimate: the temperature at which the order spreads across the finite sample that was simulated, or across one of its layers. Whether and where the real crystal orders would depend on its anisotropy and on quantum fluctuations, which are left out.", "The remaining notes are on the crystal's structure and ground state.", "Another structure of this formula, one from the Materials Project in space group P1 too but with its atoms arranged differently, lies 14 meV per atom below the crystal.", "The magnetic order is undecided, since the lowest states are too close to rank with confidence."]}, "run_times": {"this_property": ["r²SCAN+U single point, 17 runs (spin-polarised): from 14 s (42 atoms, 16 k-points) to 35 s (42 atoms, 20 k-points) on 16 vCPUs (AMD EPYC), summing to 7.1 min.", "UppASD, classical Heisenberg Monte Carlo temperature scan with the model's ground state (2 spins and 7 couplings per cell, supercells of some thousands of spins): 47 s on 16 vCPUs (AMD EPYC).", "Together these used 2.1 vCPU-hours."]}}